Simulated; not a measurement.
{"formula": "HfP2S7", "space_group": "Fddd", "property": "refractive index and optical absorption", "method": {"name": "r²SCAN+rVV10 by independent particles, moved to HSE06's gap, without excitons, local fields, phonons or spin–orbit coupling", "program": "dft", "known_error": "In our tests on 54 crystals with direct gaps over 1.2 eV, it missed the refractive index measured below the gap by 3% on average, while Abbe numbers were about a quarter too high, and absorption near the edge was often only half the measured."}, "notes": ["The onsets share the error of HSE06's gap. In our tests on 150 semiconductors to which it gave 1 to 4 eV, HSE06 missed the measured gap by 0.3 eV on average, and was up to about 1 eV too narrow in ionic ones.", "The remaining notes are on the crystal's structure and ground state.", "The gap in r²SCAN+rVV10 is typically 20 to 30% too narrow, by our tests."], "structure": {"origin_choice": 2, "cell": {"a": 8.591, "b": 14.852, "c": 29.758}, "sites": [["Hf", "16g", 0.125, 0.125, 0.0148], ["P", "32h", 0.1289, 0.3167, 0.1821], ["S", "16f", 0.125, 0.401, 0.125], ["S", "32h", 0.0301, 0.2852, 0.4244], ["S", "32h", 0.0763, 0.0037, 0.9481], ["S", "32h", 0.0892, 0.344, 0.7321]], "relaxed_in": "r²SCAN+rVV10", "starting_structure": "a guess, made by putting other elements into another crystal's structure, and relaxing or resizing it with learned potentials"}, "values": {"refractive_index_at_long_wavelengths": 2.39, "electronic_permittivity": 5.74, "refractive_index_at_589_nm": 2.53, "refractive_index_at_589_nm_by_polarisation": {"along a": 2.4, "along b": 2.54, "along c": 2.65}, "birefringence_at_long_wavelengths": 0.2, "birefringence_at_589_nm": 0.251, "abbe_number": 12, "onset_of_direct_absorption_at_1_per_μm_eV": 2.84, "onset_above_band_gap_eV": 0.16, "onset_of_direct_absorption_at_10_per_μm_eV": 3.74, "direct_absorption_at_589_nm_per_μm": 0, "efficiency_of_an_ideal_solar_cell_0.5_μm_thick_by_direct_absorption_percent": 6.4}, "ground_state": {"method": "r²SCAN+rVV10", "program": "dft", "energy_above_hull_meV_per_atom": 0, "magnetic_order": "none"}, "notes_on_the_results": {"notes": ["Every transition is moved up by 0.68 eV, which makes the least direct gap 2.76 eV, as in HSE06. The band gap in HSE06 is 2.68 eV, and without phonons nothing is absorbed between the two.", "The transition across r²SCAN+rVV10's least direct gap, at Γ, is weak: its Kane energy 2|p|²/m is 0.11 eV, as a mean over polarisations (0.32 along a, 0.00 along b and 0.00 along c). The first transition at that point whose mean Kane energy is 1 eV or more lies 1.32 eV higher.", "Some polarisation reaches 1 per μm at 2.79 eV, and at 2.95 eV all of them do, a spread of 0.16 eV. By axis, it is first reached at 2.79 eV along a, 2.85 eV along b and 2.83 eV along c. In between, the strongest absorption falls back to 1.1 per μm, at 2.83 eV.", "Up to 10 eV, the mean ε₂, smoothed by 0.1 eV, has a peak of 7.6 at 6.1 eV.", "Sunlight (AM1.5G) offers 4.2 mA/cm² above the band gap of 2.68 eV, of which a film 500 nm thick on a mirror, with no reflection at its front, absorbs 2.9 by direct transitions. With only the radiative loss of a perfect absorber with that gap, a film's efficiency would be 6.4%."]}, "run_times": {"this_property": ["HSE06 single point with band energies (40 atoms, 9 k-points, bands at 6 k-points): 47 s on 32 vCPUs (Intel Xeon).", "r²SCAN+rVV10 single point with independent-particle optics (40 atoms, 20 k-points, 350 bands, k·p interpolation between the k-points): 70 s on 16 vCPUs (AMD EPYC).", "r²SCAN+rVV10 single point with independent-particle optics (40 atoms, 20 k-points, 1 k-point for the optics, 88 empty bands): 48 s on 16 vCPUs (AMD EPYC).", "Together these used 57 vCPU-minutes."]}}